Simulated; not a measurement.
{"formula": "SrB4O7", "space_group": "Pmn2_1", "property": "relaxed structure and ground state", "method": {"name": "B3LYP", "program": "dft", "in_general": "The crystal is relaxed with density functional theory in a plane-wave PAW code, using B3LYP, a hybrid functional that was fitted to molecules, with a fifth of exact exchange, with spin. DFT starts from a learned potential's guess (PET-MAD or PET-OMat) where that lies near the starting structure, and from the starting structure too where the guess goes far. A few collinear magnetic orders are tried wherever a moment survives, and the relaxation keeps the starting symmetry unless such an order lowers it. All this is at 0 K, for perfectly ordered crystals, without zero-point energy, spin–orbit coupling, a Hubbard U or long-range dispersion forces. Here r²SCAN relaxes each crystal first and searches its magnetic orders. B3LYP then relaxes it again on a coarser k-mesh, and its energy is corrected to the usual mesh by the change that r²SCAN shows between the two. In HSE06, where we tested it, that leaves an error of about 2 meV per atom in an insulator, and up to 20 in a metal. Where both functionals give a crystal no moments and a gap of over 0.15 eV, and r²SCAN shows that the coarser mesh displaces its structure, that is corrected in the same way."}, "structure": {"cell": {"a": 10.814, "b": 4.459, "c": 4.267}, "sites": [["Sr", "2a", 0, 0.2122, 0], ["B", "4b", 0.1218, 0.6744, 0.4796], ["B", "4b", 0.2487, 0.8226, 1.006], ["O", "2a", 0, 0.7656, 0.5847], ["O", "4b", 0.1362, 0.7312, 0.147], ["O", "4b", 0.1433, 0.3591, 0.5479], ["O", "4b", 0.2201, 0.8711, 0.6509]], "relaxed_in": "B3LYP", "starting_structure": "a measured one from the Crystallography Open Database", "before_relaxation": {"space_group": "Pmn2_1", "cell": {"a": 10.724, "b": 4.447, "c": 4.239}, "sites": [["Sr", "2a", 0, 0.212, 0], ["B", "4b", 0.122, 0.674, 0.469], ["B", "4b", 0.249, 0.821, 0.995], ["O", "2a", 0, 0.774, 0.576], ["O", "4b", 0.135, 0.726, 0.132], ["O", "4b", 0.141, 0.357, 0.541], ["O", "4b", 0.223, 0.868, 0.636]]}}, "values": {"volume_Å3_per_atom": 8.57, "density_g_per_cm3": 3.92, "formation_energy_eV_per_atom": -2.815, "band_gap_eV": 9.37, "least_direct_gap_eV": 9.75, "magnetic_order": "none"}, "measured": ["Measured at an unlisted temperature: a = 10.724 Å, b = 4.447 Å and c = 4.239 Å (Gaodeng Xuexiao Huaxue Xuebao 22, 154, 2001; COD 1532016). The relaxed volume is 1.8% larger. In the measured cell, the relaxed fractional coordinates put every atom within 0.05 Å of its measured place."], "notes_on_the_results": {"notes": ["Relaxed SrB₄O₇: space group Pmn2_1, 24 atoms in the primitive cell, 8.57 Å³ per atom, 3.92 g/cm³", "Neighbours: Sr has 15 O at 2.56 to 3.19 Å [1 more O at 3.51 Å]. B1 and B2 have 4 O at 1.42 to 1.56 Å. O1 has 2 B at 1.45 Å (131° apart) and 1 Sr at 2.67 Å. O2 has 2 B at 1.42 and 1.45 Å (124° apart) and 2 Sr at 2.68 and 2.81 Å. O3 has 2 B at 1.43 and 1.45 Å (131° apart) and 2 Sr at 2.56 and 2.88 Å. O4 has 3 B (1 at 1.54 and 2 at 1.56 Å) and 2 Sr at 3.12 and 3.19 Å. The shortest Sr–B distance is 3.19 Å.", "Formation energy: −2.815 eV per atom, from fcc Sr (space group Fm-3m), α-rhombohedral B (space group R-3m) and O₂ molecules.", "Magnetism: no moments.", "r²SCAN had relaxed the crystal to 8.38 Å³ per atom.", "Band gap (B3LYP): 9.37 eV, indirect, from a point near k = (0, 0.5, 0.43) to Γ. The least direct gap is 9.75 eV, at Γ. On this structure r²SCAN's gap is 7.84 eV, and its least direct gap is 8.23 eV. Here k is in the reciprocal axes of the conventional cell."]}, "run_times": {"this_calculation": ["r²SCAN single point, 4 runs (24 atoms): from 6 s (18 k-points) to 33 s (196 k-points) on 4 vCPUs, summing to 86 s.", "r²SCAN relaxation (24 atoms, 60 k-points, 5 steps): 15 s on 4 vCPUs (Intel Xeon 6975P-C).", "B3LYP relaxation (24 atoms, 18 k-points, 6 steps): 55 s on 16 vCPUs (Intel Xeon).", "r²SCAN single point with band energies (24 atoms, 60 k-points, bands at 87 k-points): 12 s on 16 vCPUs (AMD EPYC).", "r²SCAN single point with band energies (24 atoms, 60 k-points, bands at 17 k-points): 12 s on 4 vCPUs (AMD EPYC).", "B3LYP single point with band energies (24 atoms, 36 k-points, bands at 5 k-points): 64 s on 16 vCPUs (Intel Xeon).", "Together these used 42 vCPU-minutes."]}}